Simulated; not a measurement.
{"formula": "Rb2UTaS6", "space_group": "R-3m", "property": "band gap", "method": {"name": "HSE06, without phonons or spin–orbit coupling", "program": "dft", "known_error": "We have no test on such magnets, and in our tests on four magnetic dioxides of actinides HSE06 missed the measured gap by 0.3 eV on average."}, "notes": ["Whether the gap is direct is judged in the zone of the magnetic cell, which is twice as large as the crystal's primitive cell and folds its bands.", "Spin–orbit coupling, which is left out, splits a partly filled f shell, and may change this gap markedly.", "The remaining notes are on the crystal's structure and ground state.", "A partly filled 5f shell has several states in r²SCAN, and a calculation can end in one that is up to 0.1 eV per atom above the lowest, with another gap and another ranking of the magnetic orders.", "The ground state's moments on uranium are the spins alone, without the orbital moments that spin–orbit coupling brings. The real moments on uranium, and their order, may be quite different, or they may vanish.", "r²SCAN puts the filled 5f levels of uranium too high and the empty ones too low, so the real gap may be much wider than r²SCAN's.", "r²SCAN+rVV10 can choose the wrong magnetic order, or give one to a crystal that really has none."], "caution": "The crystal's structure or ground state is in some doubt; see the notes after the results.", "structure": {"cell": {"a": 7.161, "c": 36.138}, "sites": [["Rb", "6c", 0, 0, 0.1272], ["Rb", "6c", 0, 0, 0.2899], ["U", "6c", 0, 0, 0.4111], ["Ta", "3a", 0, 0, 0], ["Ta", "3b", 0, 0, 0.5], ["S", "18h", 0.1577, 0.8423, 0.459], ["S", "18h", 0.1589, 0.8411, 0.0391]], "relaxed_in": "r²SCAN+rVV10", "starting_structure": "a calculated one from the Alexandria database"}, "values": {"band_gap_eV": 0.79, "gap_type": "direct", "least_direct_gap_eV": 0.79, "band_gap_with_spin_orbit_eV": null}, "ground_state": {"method": "r²SCAN+rVV10", "program": "dft", "energy_above_hull_meV_per_atom": 44, "band_gap_eV": 0.37, "band_gap_with_spin_orbit_eV": 0.4, "magnetic_order": "antiferromagnetic"}, "notes_on_the_results": {"notes": ["HSE06 with spin–orbit coupling isn't set up here for magnets. The change that the coupling makes in r²SCAN+rVV10 would leave a gap of 0.81 eV, but what it does to this partly filled shell there needn't hold in HSE06.", "The remaining notes are on the crystal's structure and ground state.", "The ground state's band edges weren't searched for again with spin–orbit coupling, so its gap with that may be too wide."]}, "run_times": {"this_property": ["HSE06 single point with band energies, 2 runs (40 atoms, 9 k-points, bands at 6 k-points, spin-polarised): 18 to 30 min each on 32 vCPUs (Intel Xeon).", "PBEsol+U single point, 2 runs (40 atoms, 4 k-points, spin-polarised): 47 s to 2.2 min each on 4 vCPUs (Intel Xeon).", "PBEsol+U search for the lowest filling of the orbitals (40 atoms, 4 k-points, spin-polarised, light settings): 89 s on 4 vCPUs (Intel Xeon).", "Together these used 26 vCPU-hours."]}}